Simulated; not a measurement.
{"formula": "RbK3In2I6", "space_group": "C2/m", "property": "relaxed structure and formation energy", "method": {"name": "r²SCAN+rVV10", "program": "our DFT code"}, "notes": ["A learned potential took the relaxation's first steps, and DFT finished it. No distortion of lower symmetry was looked for, except any that an order of spins or orbitals brings, so the crystal may be unstable against one.", "The values with spin–orbit coupling rest on a further run, with no atom moved. All the others leave it out. In our tests on six compounds, our DFT code and VASP differed by 0.01 eV per atom on average in the coupling's effect on the formation energy.", "The hull is built from a list of measured and predicted phases of these elements, in the same method. Most of those were relaxed by a learned potential and then loosely by DFT, which in a few left the potential's cell as it was.", "A label such as K1 counts that element's sites, in the structure's order.", "The formation energy is relative to bcc Rb, bcc K, fcc In and solid I₂.", "Our list of phases has no other structure of this formula, so none was compared.", "The gap of a halide in r²SCAN+rVV10 is typically 25 to 35% too narrow, by our tests."], "structure": {"cell": {"a": 21.721, "b": 4.96, "c": 9.973, "beta": 103.83}, "sites": [["Rb", "2a", 0, 0, 0], ["K", "2c", 0, 0, 0.5], ["K", "4i", 0.334, 0, 0.1681], ["In", "4i", 0.3317, 0, 0.665], ["I", "4i", 0.1673, 0, 0.5821], ["I", "4i", 0.1701, 0, 0.0859], ["I", "4i", 0.4994, 0, 0.7406]], "relaxed_in": "r²SCAN+rVV10", "before_relaxation": {"source": "a calculated one from the Alexandria database", "space_group": "C2/m", "cell": {"a": 22.163, "b": 5.069, "c": 10.178, "beta": 103.59}, "sites": [["Rb", "2a", 0, 0, 0], ["K", "2c", 0, 0, 0.5], ["K", "4i", 0.3335, 0, 0.1691], ["In", "4i", 0.3318, 0, 0.6654], ["I", "4i", 0.168, 0, 0.5805], ["I", "4i", 0.1699, 0, 0.0864], ["I", "4i", 0.4993, 0, 0.7407]]}}, "values": {"formation_energy_eV_per_atom": -1.275, "energy_above_hull_meV_per_atom": 31, "cohesive_energy_eV_per_atom": 2.74, "band_gap_eV": 3.08, "gap_is_direct": true, "least_direct_gap_eV": 3.08, "density_g_per_cm3": 3.8, "volume_Å3_per_atom": 43.47, "magnetic_order": "none", "formation_energy_with_spin_orbit_eV_per_atom": -1.26, "band_gap_with_spin_orbit_eV": 2.98, "least_direct_gap_with_spin_orbit_eV": 2.98, "dimensions_of_bonding": 3, "is_polar": false, "nearest_neighbours_Å": {"K–I": 3.45, "In–I": 3.47, "Rb–I": 3.58}, "neighbours": {"Rb": "6 I (4 at 3.58 and 2 at 3.59 Å) [RbI₆ octahedron]", "K1": "6 I (4 at 3.45 and 2 at 3.53 Å) [KI₆ octahedron]", "K2": "6 I at 3.46 to 3.53 Å [KI₆ octahedron]", "In": "6 I at 3.47 to 3.54 Å [InI₆ octahedron]", "I1": "3 In (1 at 3.47 and 2 at 3.50 Å) and 3 K (2 at 3.52 and 1 at 3.53 Å)", "I2": "3 K (1 at 3.46 and 2 at 3.53 Å), 2 In at 3.52 Å and 1 Rb at 3.59 Å", "I3": "3 K (2 at 3.45 and 1 at 3.51 Å), 1 In at 3.54 Å and 2 Rb at 3.58 Å"}, "lowest_mixture_of_other_formulas": [{"formula": "KI", "space_group": "Fm-3m", "share_of_atoms": 0.5, "formation_energy_eV_per_atom": -1.693, "structure_is_from": "the Materials Project"}, {"formula": "InI", "space_group": "Cmcm", "share_of_atoms": 0.333, "formation_energy_eV_per_atom": -0.522, "structure_is_from": "the Materials Project"}, {"formula": "RbI", "space_group": "Fm-3m", "share_of_atoms": 0.167, "formation_energy_eV_per_atom": -1.71, "structure_is_from": "the Materials Project"}], "energy_above_that_mixture_meV_per_atom": 31}, "notes_on_the_results": {"notes": ["Through its 6 I, In shares edges with 4 In. That count leaves out Rb and K.", "No moments survive from a start with parallel spins.", "The band gap is direct, at the zone-boundary point k = (1, 0, −0.5). Here k is in the reciprocal axes of the conventional cell."], "on_the_method": {"known_error": "On compounds with a large volume per atom in our tests, it missed measured formation enthalpies by 0.06 eV per atom and volumes by 1.7% on average. Its competing phases and elements may have used any of our builds. Put on one zero, their energies agreed within 0.13 meV per atom in nine of ten, but about one magnetic run in fifty ended in another state."}}, "run_times": {"relaxation_and_ground_state": ["The learned potential PET-MAD, first guess at the structure, which DFT may not use (12 atoms): 12 s on 4 vCPUs (AMD EPYC).", "Our DFT code, r²SCAN+rVV10 single point, 2 runs (12 atoms): 8 s (15 k-points) and 27 s (20 k-points, spin-polarised) on 4 vCPUs.", "Our DFT code, r²SCAN+rVV10 relaxation, 2 runs (12 atoms): 6 s (96 k-points, 2 steps) and 13 s (20 k-points, 7 steps) on 16 vCPUs.", "Our DFT code, r²SCAN+rVV10 single point with band energies, 2 runs (12 atoms, 24 k-points): 12 s (bands at 35 k-points) and 15 s (bands at 61 k-points) on 16 vCPUs (Intel Xeon).", "Our DFT code, r²SCAN+rVV10 single point with band energies (12 atoms, 24 k-points, bands at 11 k-points): 16 s on 4 vCPUs (AMD EPYC).", "Our DFT code, r²SCAN+rVV10+SOC single point with band energies (12 atoms, 15 k-points, bands at 11 k-points): 25 s on 16 vCPUs (Intel Xeon).", "Together these used 23 vCPU-minutes."]}}